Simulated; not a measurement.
{"property": "adsorption energy", "adsorbate": "MoCl5", "adsorbate_name": "molybdenum pentachloride", "adsorbate_formula": "Cl5Mo", "surface": "bare RuAl(110)", "series": ["Adsorption of compounds of Mo on bare RuAl(110), changing the ligands", "Adsorption of the compounds MCl5 on bare RuAl(110), changing the central atom M", "Adsorption of MoCl5 on bare silicides and aluminides, changing the compound"], "definition": "The energy of the slab with one adsorbate, less those of the relaxed clean slab and the free adsorbate, so that a negative one means binding. It has no zero-point, thermal or spin–orbit term.", "method": "Plane-wave PAW DFT, with a dipole correction and Gaussian smearing of 0.2 eV, extrapolated to none. r²SCAN+rVV10 relaxed the slabs at a cutoff of 570 eV with a shifted 2×2 mesh, and their energies are single points with a Γ-centred 3×3 mesh. rev-vdW-DF2 and vdW-DF2 each relaxed the lowest structure and its references again, with no search of its own (so a looser form may be lower in it) and with the slab scaled to its own lattice, at 510 eV (570 for vdW-DF2). The free adsorbate is in a box, at Γ with 0.01 eV of smearing. The DFT code's cutoffs are the middle of a smooth edge, and its single points have its search for lower electronic states. Its runs with the adsorbate are spin-polarised, with a free moment.", "slab": "The slab was cut from the bulk crystal, with 4 atomic layers. The lowest 2 are held at the bulk's places. Its cell has 32 Ru and 32 Al, and one adsorbate on one side, which is 1.00 per nm².", "search": "The learned potential PET-MAD with D3 and another learned potential proposed poses from 208 starts and 48 further moves. DFT took a few steps in 13 trials, and went on to relax 7. The search was for the whole molecule, and didn't look for its reactions, whose products may lie much lower. Starts were put in contact, so a barrier may lie between the gas and a structure here.", "known_errors": "Against 16 measured energies of NH₃ and small organic molecules on Cu, Ag, Au and Pt, r²SCAN+rVV10 failed our check. It missed them by 0.22 eV on average (31% of their mean), always binding too strongly, and changes between like cases by 0.22 eV (42%). The other methods' errors in the energies were 11% in rev-vdW-DF2, 34% in vdW-DF2 and 55% in RPBE (4 cases). None of those adsorbates had Cl or Mo. Against the RPA on its own structures, on Cu, Ru, Mo and TiN, r²SCAN+rVV10 bound molecules more strongly by 0.42 eV on average (44%, in 38 cases), and atoms and radicals by 0.45 eV (12%, in 17). rev-vdW-DF2 did so by 21% and 13%. In 70 random cases, two searches that were at least as thorough as this one differed by over 0.05 eV in five (by up to 1.2 eV, or about 50%), and in a sixth only one of them found a minimum with the molecule whole. So a lower structure is missed in a few per cent or more. In 25 cases, 1.3 to 2 times the area moved the energy by 0.02 eV on average (1%), and 0.19 at most. On ten metallic faces two more held layers moved CO's and O's energies by 0.06 eV on average (2%), and by 0.13 at most.", "notes": ["Relaxed again without the adsorbate, the slab ended magnetic, and 0.08 eV below its first state in r²SCAN+rVV10, and the energies count from that lower one."], "adsorption_energy_eV": {"r²SCAN+rVV10": -5.12, "rev-vdW-DF2": -4.54, "vdW-DF2": -3.23}, "agreement": "The 3 functionals agree on the sign. They span 1.89 eV, or 37% of r²SCAN+rVV10's value.", "lower_product_from_another_start": {"about": "So in r²SCAN+rVV10 the whole adsorbate is at best metastable. The barrier to this wasn't calculated and may be high, and other products may lie lower.", "binding": "It is split into Cl4Mo (bonded to the surface's Al and Ru) and Cl (bonded to the surface's Al and Ru). Within the adsorbate 1 Mo–Cl bond opened.", "energy_from_the_same_zero_eV": {"r²SCAN+rVV10": -5.88, "rev-vdW-DF2": -5.3, "vdW-DF2": -3.97}}, "log10_of_the_desorption_rate_per_s": {"about": "Only an estimate, which takes the binding energy for the barrier. Its prefactor of 1e16 per second is assumed, and could be off by two or three powers of ten. Each 0.1 eV of error in the energy is about another, and r²SCAN+rVV10 mostly binds too strongly, so the true rate is probably higher, and may lie outside the range. A reaction may come first.", "150 °C": {"r²SCAN+rVV10": -45, "range_over_the_functionals": [-45, -22]}, "300 °C": {"r²SCAN+rVV10": -29, "range_over_the_functionals": [-29, -12]}}, "in_r²SCAN+rVV10": {"geometry": {"about": "A bond here is a distance within 0.4 Å of the sum of two covalent radii, or 0.3 Å with H.", "binding": "Its Mo is bonded to 1 Al of the surface; 4 of its Cl are each bonded to 1 Ru of the surface.", "bonds_to_the_surface": {"adsorbate Mo (which had bonds to 5 Cl) to surface Al": {"ang": [2.58], "bond_index_ICOBI": [0.42]}, "adsorbate Cl (which had bonds to 1 Mo) to surface Ru": {"ang": [2.37, 2.37, 2.37, 2.37], "bond_index_ICOBI": [0.37, 0.37, 0.37, 0.37]}}, "height_of_its_lowest_Mo_over_the_outermost_Al_and_Ru_ang": 2.29, "its_most_changed_bonds_free_and_adsorbed_ang": {"Mo–Cl": [[2.222, 2.445], [2.235, 2.445], [2.306, 2.443], [2.307, 2.443]]}, "largest_move_in_the_slab_but_for_H_ang": {"Al": 0.28}, "shortest_distance_to_its_periodic_images_ang": 5.55}, "parts_of_the_energy_eV": {"straining_the_slab": 0.72, "straining_the_adsorbate": 2.23, "between_its_periodic_images_without_the_slab": -0.01, "joining_the_two_in_those_shapes": -8.06}, "rVV10's_term_within_the_whole_eV": -0.74, "bader_charges_e": {"net_on_the_adsorbate's_atoms": -1.18, "at_its_closest_bonds_before_and_after": {"adsorbate Mo (which had bonds to 5 Cl)": [2.08, 1.33], "surface Al": [1.72, 1.77], "adsorbate Cl (which had bonds to 1 Mo)": [-0.46, -0.51], "surface Ru": [-1.83, -1.44]}}, "dipole_of_the_free_adsorbate_debye": 0.6, "work_function_clean_and_covered_eV": [4.83, 5.89], "d_band_centre_of_the_clean_site_from_the_fermi_level_eV": {"Ru": -0.92}, "moments_muB": {"free_adsorbate": 1.0, "clean_slab": -0.11, "slab_with_the_adsorbate": 0.96, "of_which_on_the_adsorbate_by_hirshfeld": 1.65, "largest_on_an_atom_of_the_slab": {"Ru": -0.48}}, "vibrations": {"about": "Harmonic and unscaled. The slab is fixed but for atoms bonded to the adsorbate (unless 6.5 or more times as heavy as their partner), so some modes are partly the slab's. The zero-point change is with all of it fixed. The adsorbed list has only modes with over 12% of their kinetic energy on the adsorbate, so it may lack the Al–Mo stretching against the surface, in which mostly the slab's lighter atom moves. Modes against the surface are rough, and those under 100 cm⁻¹ aren't listed.", "free_per_cm": [442, 415, 394, 383, 321, 184, 177, 175, 147, 123], "adsorbed_per_cm": [341, 302, 296, 295, 294, 260, 257, 255, 243, 148, 139, 133, 123, 121, 116, 106, 102], "change_of_zero_point_energy_on_adsorption_eV": 0.03}, "other_relaxed_structures": [{"binding": "Its Mo is bonded to 2 Al and 2 Ru of the surface; 2 of its Cl are each bonded to 1 Ru of the surface; 2 of its Cl are each bonded to 1 Al and 1 Ru of the surface.", "closest_bonds": ["adsorbate Mo (which had bonds to 5 Cl) to surface Ru, 2.33 Å", "adsorbate Cl (which had bonds to 1 Mo) to surface Ru, 2.37 Å"], "moment_muB": 2.39, "energy_from_the_same_zero_eV": -5.03}, {"binding": "4 of its Cl are each bonded to 1 Ru of the surface; its Mo is bonded to 1 Al and 2 Ru of the surface.", "closest_bonds": ["adsorbate Cl (which had bonds to 1 Mo) to surface Ru, 2.38 Å", "adsorbate Mo (which had bonds to 5 Cl) to surface Al, 2.66 Å"], "moment_muB": 4.86, "energy_from_the_same_zero_eV": -4.99}], "structure": {"about": "In Å, from the slab's nearest atom, with z along the outward normal.", "cell_ang": [[11.907, 0.0, 0.0], [-5.954, 8.42, 0.0], [0.0, 0.0, 27.0]], "adsorbate": ["Mo -1.53 -2.03 2.14", "Cl 0.16 -3.78 2.34", "Cl -3.25 -3.75 2.34", "Cl 0.19 -0.31 2.34", "Cl -3.23 -0.28 2.34", "Cl -1.53 -2.03 4.48"], "nearest_atoms_of_the_slab": ["Ru 0.00 0.00 0.00", "Ru 0.00 -4.06 0.00", "Ru -3.06 -4.06 0.00", "Ru -3.06 0.00 0.00", "Al -1.53 -2.03 -0.45", "Al -4.59 -2.03 -0.24", "Al 1.53 -2.03 -0.24", "Al -4.51 2.18 -0.17", "Al 1.45 2.18 -0.17", "Ru -6.04 -4.15 -0.17", "Ru 2.99 0.10 -0.17", "Ru -6.05 0.10 -0.17", "Ru 2.99 -4.16 -0.17", "Al -1.53 -6.14 -0.18", "Al -1.53 2.09 -0.18"]}}, "as_the_other_functionals_relaxed_it": {"rev-vdW-DF2": {"lattice_longer_by_percent": 0.5, "bond_from_its_Mo_to_Al_ang": 2.56}, "vdW-DF2": {"lattice_longer_by_percent": 2.7, "bond_from_its_Mo_to_Al_ang": 2.7}}, "orbital_levels_from_the_vacuum_eV": {"about": "An empty level within 1.2 eV of the vacuum is left out.", "r²SCAN+rVV10": {"free_adsorbate": {"highest_filled": -6.44, "lowest_empty": -5.95}}}, "runs_below": "They are those on the slab with its adsorbate, and any that ran out of memory. The references' had like inputs, and are left out with their warnings. The first steps were stopped after six on purpose, which the DFT code can call a failure.", "run_times": ["relaxations with a learned potential, and not DFT (70 atoms): 27 s on one shared H100.", "search for poses with the learned potential PET-MAD-S 1.6.0 and D3 (70 atoms): 730 s on 16 vCPUs (AMD EPYC).", "r²SCAN+rVV10 first steps from several poses in the DFT code, 4 runs (70 atoms): 760 to 2,966 s each on 8 vCPUs (AMD EPYC, Intel Xeon).", "r²SCAN+rVV10 relaxation, 2 runs (70 atoms): 684 to 1,083 s each on 8 vCPUs (Intel Xeon).", "r²SCAN+rVV10 forces at displaced structures, for vibrations, in the DFT code (70 atoms): 9,493 s on 8 vCPUs (Intel Xeon).", "r²SCAN+rVV10 single point, 4 runs (70 atoms): 421 to 1,373 s each on 16 vCPUs (AMD EPYC, Intel Xeon).", "rev-vdW-DF2 relaxation, 2 runs (70 atoms): 145 to 305 s each on 8 vCPUs (AMD EPYC).", "rev-vdW-DF2 single point, 2 runs (70 atoms): 148 to 233 s each on 16 vCPUs (AMD EPYC, Intel Xeon).", "vdW-DF2 relaxation, 2 runs (70 atoms): 280 to 630 s each on 8 vCPUs (AMD EPYC).", "vdW-DF2 single point, 2 runs (70 atoms): 190 to 528 s each on 16 vCPUs (AMD EPYC, Intel Xeon)."]}